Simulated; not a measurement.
{"formula": "Sm2O2(CN2)", "space_group": "P-3m1", "property": "point defect", "of": {"defect": "O on N's site"}, "method": {"name": "HSE06 supercell at one k-point, with the atoms held where r²SCAN left them after a search in PBEsol, and corrected for its size", "program": "VASP 6.6.1, with our DFT code for the band gap and the permittivities, and pydefect 0.10.1 for the correction"}, "notes": ["Charges from +1 to −3 were calculated, in a supercell of 63 atoms whose images lie 10.6 Å apart. There, at one mean-value k-point, away from Γ, VASP relaxed 18 defect structures with PBEsol, and then, with r²SCAN, the best at each charge that the defect held. A relaxation stops, often at its first step in the second functional, once it is predicted to gain under 4 meV more in the first or 8 meV in the second, and that gain is counted. One that runs out of steps may have up to 50 meV left. The size correction (after Kumagai and Oba) uses a static permittivity of 10.5 to 12.1 by axis.", "Only the nearest neighbours are listed, so longer bonds may be left out.", "The remaining notes are on the crystal's structure and ground state.", "Sm is calculated as trivalent, with its 4f electrons held in the core, so their moment and levels are left out. Its PAW file is pslibrary's, regenerated with an added f projector that was set by agreement with VASP.", "Sm's empty 4f level may really lie below the conduction band, and narrow the gap.", "The gap in r²SCAN is usually too narrow, unless a real 4f level lies inside it."], "caution": "Some of these results are doubtful; see the notes after them.", "values": {"host_band_gap_eV": 5.05, "stable_charges": [1, -1], "transition_levels": [{"charges": "+1/-1", "above_valence_band_eV": 3.16, "below_conduction_band_eV": 1.88}]}, "structure": {"cell": {"a": 3.828, "c": 8.269}, "sites": [["Sm", "2d", "1/3", "2/3", 0.3207], ["C", "1a", 0, 0, 0], ["O", "2d", "1/3", "2/3", 0.6031], ["N", "2c", 0, 0, 0.1485]], "relaxed_in": "r²SCAN", "starting_structure": "a calculated one from the Materials Project"}, "ground_state": {"method": "r²SCAN", "program": "our DFT code", "energy_above_hull_meV_per_atom": 0, "magnetic_order_without_4f_moments": "none"}, "notes_on_the_results": {"notes": ["VASP then ran HSE06 on five of the defect's structures and on the perfect cell, with the atoms held. Those are the states that were stable in r²SCAN or might become so, and the hybrid hasn't tested any other charge. The valence-band top is the perfect cell's highest level, moved by r²SCAN's step from its k-point to the true top, and the gap of 5.0 eV is HSE06's by our DFT code. The 4f electrons of Sm are held in the core, so any band edge, level or trapping that they would bring is left out.", "As the Fermi level rises through the gap, the defect's charge goes from +1 to −1. (+1/−1) lies 3.16 eV above the valence-band top and 1.88 eV below the conduction-band bottom. It takes more than one electron at once (negative U), and there the charge 0 lies 0.47 eV higher.", "Counting from the valence-band top, the study from r²SCAN's energies, in the same gap, has (+1/−1) at 3.06 eV.", "At a charge of +1, it has 1 C at 1.22 Å, where N had 1 C at 1.23 Å. At a charge of −1, it has 3 Sm at 2.23 Å and 1 C at 2.46 Å, where N had 1 C at 1.23 Å, and lies 0.6 Å off the site, and one C atom has moved 1.0 Å away from the defect's site.", "At a charge of −3, HSE06 leaves a force of 0.8 eV/Å, net of any in the perfect cell, on an atom of a localised state that misses being stable by 0.38 eV, so that state might gain up to some tenths of an eV by relaxing.", "HSE06 often makes so wide a gap too narrow, by a few tenths of an eV or, in the widest, by over 2 eV, so levels may lie further from one edge or both than is given, and one just inside the true gap may be missed."], "on_the_method": {"known_error": "This sort of defect wasn't checked systematically, but donors' levels deeper than 0.1 eV were 0.3 eV from measured ones on average, and anion vacancies' 0.5 eV."}}, "run_times": {"this_property": ["Our DFT code, r²SCAN single point (7 atoms, 108 k-points): 4 s on 4 vCPUs (Intel Xeon).", "Our DFT code, HSE06 single point with band energies (7 atoms, 75 k-points, bands at 2 k-points): 15 s on 16 vCPUs (Intel Xeon).", "Our DFT code, r²SCAN single point with band energies (7 atoms, 243 k-points, bands at 4 k-points): 6 s on 4 vCPUs (Intel Xeon).", "Our DFT code, r²SCAN DFPT Γ-point phonons, permittivity and Born charges with their ground state (7 atoms, 108 k-points, 144-point k-mesh for the field's response in a reduced basis, 400-point k-mesh for the sum of the electric susceptibility): 2.1 min on 4 vCPUs (AMD EPYC).", "pydefect, finite-size charge corrections, 24 runs: 2 to 3 s each on 4 vCPUs, summing to 52 s.", "Its runs, timed or not, include those on the perfect crystal, and the semilocal search for the defect's structures."]}}